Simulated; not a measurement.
{"formula": "NbTe2", "space_group": "C2/m", "property": "plasma frequency and Fermi velocity", "method": {"name": "r²SCAN+rVV10", "program": "The DFT code and BoltzTraP2 26.3.1", "known_error": "In our tests on 28 metals, its plasma frequencies missed the measured ones by 13% in the median and were mostly too high, most of all in the magnets Fe and FeSn, at 1.7 and 2.6 times the measured."}, "notes": ["BoltzTraP2 interpolated the bands from 1812 irreducible k-points. The sums over the Fermi surface are at 300 K, without spin–orbit coupling. The plasma frequency is Drude's, unscreened. All electrons are taken to have one mean free path λ, which isn't calculated. Correlations that make electrons heavier are left out."], "values": {"plasma_frequency_eV": 2.08, "rms_fermi_velocity_1e5_m_per_s": 3.54, "resistivity_times_mean_free_path_1e-16_ohm_m2": 42.9, "lowest_plasma_frequency_eV": 1.2, "highest_plasma_frequency_eV": 3.02, "resistivity_times_mean_free_path_along_best_axis_1e-16_ohm_m2": 21.9, "resistivity_times_mean_free_path_along_worst_axis_1e-16_ohm_m2": 104}, "structure": {"cell": {"a": 14.747, "b": 3.677, "c": 9.447, "beta": 110.58}, "sites": [["Nb", "2a", 0, 0, 0], ["Nb", "4i", 0.362, 0, 0.7107], ["Te", "4i", 0.0041, 0, 0.3067], ["Te", "4i", 0.2956, 0, 0.381], ["Te", "4i", 0.3516, 0, 0.9874]], "relaxed_in": "r²SCAN+rVV10", "starting_structure": "a measured one from the Crystallography Open Database"}, "ground_state": {"method": "r²SCAN+rVV10", "program": "dft", "energy_above_hull_meV_per_atom": 0, "magnetic_order": "none"}, "notes_on_the_results": {"notes": ["The plasma frequency is 3.02 eV along b, 1.55 at 3° from the normal to the ab plane and 1.20 at 3° from a, with a root mean square of 2.08.", "The resistivity times λ is 21.9 × 10⁻¹⁶ Ω m² along b, 68.5 normal to the ab plane and 104 along a, with a harmonic mean of 42.9."]}, "run_times": {"this_property": ["r²SCAN+rVV10 single point with band energies, 8 runs (9 atoms, 225 k-points): from 19 s (bands at 234 k-points) to 69 s (bands at 906 k-points) on 16 vCPUs, summing to 5.5 min.", "BoltzTraP2, band interpolation and Boltzmann transport, 4 runs (9 atoms): from 3 s (6 bands, 88 irreducible k-points) to 17 s (6 bands, 1,812 irreducible k-points) on 4 vCPUs (AMD EPYC), summing to 26 s.", "Together these used 89 vCPU-minutes."]}}